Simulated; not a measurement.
{"formula": "NiInPaS3", "space_group": "Cmcm", "property": "band gap", "method": {"name": "HSE06, without phonons or spin–orbit coupling, but for the values that name the coupling", "program": "dft", "known_error": "In our three tests on gaps that end in an empty f level, HSE06 without spin–orbit coupling lay 0 to 1.1 eV above the measured optical gap."}, "notes": ["HSE06's band edges were sought on its k-mesh, at points where the ground state's bands lie at or near their edges, and where its own levels pointed to a narrower gap. So a place that symmetry doesn't fix is usually taken from those bands, and is only rough.", "The change that spin–orbit coupling makes to the gap is from HSE06 made self-consistent with it.", "Coordinates of k are in the reciprocal axes of the conventional cell.", "The remaining notes are on the crystal's structure and ground state.", "Few compounds of Pa have been made, so a missing competing phase is likelier than usual."], "structure": {"cell": {"a": 3.85, "b": 14.111, "c": 10.045}, "sites": [["Ni", "4c", 0, 0.4703, 0.25], ["In", "4c", 0, 0.7474, 0.25], ["Pa", "4a", 0, 0, 0], ["S", "4c", 0, 0.0603, 0.25], ["S", "8f", 0, 0.3761, 0.0688]], "relaxed_in": "r²SCAN", "starting_structure": "a calculated one from the Alexandria database"}, "values": {"band_gap_eV": 1.21, "gap_type": "indirect", "valence_top_at": "Γ", "conduction_bottom_at": "near k = (0.33, 1, 0)", "least_direct_gap_eV": 1.32, "least_direct_gap_at": "Γ", "band_gap_with_spin_orbit_eV": 1.09, "least_direct_gap_with_spin_orbit_eV": 1.24}, "ground_state": {"method": "r²SCAN", "program": "dft", "energy_above_hull_meV_per_atom": 36, "band_gap_eV": 0.55, "band_gap_with_spin_orbit_eV": 0.41, "magnetic_order": "none"}, "notes_on_the_results": {"notes": ["The coupling changes the ground state's gap by at most a third, and on average narrows its direct gaps by under a third of the least one, so the bands are taken not to be inverted by it."]}, "run_times": {"this_property": ["HSE06 single point with band energies, 3 runs (12 atoms): from 1.8 min (20 k-points, bands at 7 k-points) to 7.7 min (81 k-points, bands at 8 k-points) on 16 vCPUs (Intel Xeon), summing to 12 min.", "HSE06+SOC single point with band energies (12 atoms, 48 k-points, bands at 2 k-points): 16 min on 32 vCPUs (Intel Xeon).", "Together these used 12 vCPU-hours."]}}